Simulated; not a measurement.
{"material": "amorphous Zr₂Al₂O₇", "defect": "interstitial Na", "method": "These results are calculated by density functional theory, in the hybrid HSE06 unless a key names another functional. The film is modelled by 6 periodic cells, with no surface, which were chosen from 8 for a low energy and a wide gap. First the learned potential PET-MAD-S 1.6 quenched them from the melt at about 60 K/ps, with springs to keep hot anions from pairing. r²SCAN then aged each by keeping whichever of over 100 local disturbances lowered it, and r²SCAN+rVV10 relaxed it to zero stress. Plain r²SCAN then relaxed its atoms once more. Each site is a random hollow of a cell. The film only relaxes about the defect, and isn't melted or annealed with it, so an impurity that was there during growth may be bonded otherwise. The search can move the defect by a bond or more, and to another place at each charge. Our plane-wave PAW DFT code relaxed each charge at fixed volume and spin, first in r²SCAN (500 eV) from distorted starts and from the neighbouring charges' structures, and then in HSE06 (450 eV) from the best of those, at Γ. Spin–orbit coupling and zero-point motion are left out. Charged cells have Kumagai and Oba's correction, and vertical levels that of Gake et al., both in our own code, with the film's dielectric constants from perturbation theory in r²SCAN, at Γ in one to three of its cells.", "known_error": "In our tests, mostly on vacancies, H and main-group guests in oxides and nitrides, a site's thermodynamic level in HSE06 moved by 0.05 eV in VASP at the same structures (root mean square), by 0.2 in a cell four times as large, and by 0.2 with 60% more starts, which moved a mean of six sites by 0.1. Most hardly moved, and a few by 1 eV or more. Those starts moved HSE06's vertical levels by 0.4 eV, and formation energies in both HSE06 and r²SCAN by 0.2, apart from two sites in Si₃N₄. Where we compared them, HSE06's gaps of such cells lay from about 1.5 eV under measured ones (SiO₂ and AlN) to about 1 over (Nb₂O₅), so whether a level near an edge is in a real film's gap isn't settled.", "check_against_measurements": "In HSE06, eleven vertical levels in amorphous oxides were 0.9 eV from measured absorption, photoemission and detrapping energies (root mean square), which misses our bar of 0.6, though an absorption also has the attraction that these leave out. The error in a change was 1.2 eV, against 2.1 for predicting none. HSE06's thermodynamic levels in two silicate glasses failed against redox potentials in melts: under 80% of pairs were in order, and changes were worse than predicting none. A melt compensates each charge and these cells don't, and the errors follow the defect's charge, by about 1 eV for each unit.", "definitions": "A level is the Fermi level at which two relaxed charges are equal in energy, whatever barrier lies between them. A vertical level keeps the atoms of its first charge, and has no attraction between electron and hole. Each method's edges are its own highest filled and lowest empty levels of the same cell with nothing added. They can be tail states, and they and the film's own traps can lie on the miscoordinated atoms that a fast quench leaves. U is the level at which a charge gains an electron less that at which it loses one. It is given only at sites where every carrier is on or beside the defect, and the spin on the Na changes in both steps with no bond between anions made or broken, so its mean needn't be the difference of the mean levels. A carrier counts as spread if under about half of it lies in a sphere of 15 atoms' volume. So small a cell can't hold a shallow, hydrogen-like state. A state with no unpaired electron is spin-restricted. Each method has its own state of each charge, which is the lowest that it found, except that one with a spread carrier has to be 0.7 eV lower to count, and one with a carrier trapped elsewhere 0.5 eV. Charges that weren't tried can be lower, as the film itself can trap further carriers. A bond is any contact within 0.45 Å of the covalent radii's sum that no third atom bridges at over 80°. Formation energies have the Fermi level at the method's own valence edge, and exchange atoms with bcc Na. They leave out what the glass itself gained, where undoing the defect shows a gain. If the Na held all the change, its formal valence would be the charge. An atom's spin or share is that in its Voronoi cell.", "charges_tried": ["+1", "0"], "site": "2 of 6", "place_angstrom": [2.46, 5.59, 8.63], "the_host_cells_atoms_by_number_of_bonds_in_r2scan": {"Al": {"4": 7, "5": 10, "6": 3}, "O": {"2": 1, "3": 44, "4": 24, "5": 1}, "Zr": {"5": 1, "6": 4, "7": 10, "8": 5}}, "structure_before_relaxing_made_from_the_r2scan_host": {"lattice_angstrom": [[10.906, -0.056, -0.169], [-0.057, 10.584, 0.031], [-0.17, 0.031, 10.558]], "positions_angstrom": {"Al1": [3.55, 3.93, 9.39], "Al2": [6.1, 5.06, 1.66], "Al3": [6.37, 8.73, 8.16], "Al4": [2.34, 6.41, 5.36], "Al5": [7.37, 2.56, -0.12], "Al6": [3.26, 8.27, 7.89], "Al7": [9.19, 10.02, 7.3], "Al8": [7.34, 7.09, 10.39], "Al9": [6.21, 3.18, 7.43], "Al10": [3.85, 9.82, 2.45], "Al11": [1.69, 1.82, 9.35], "Al12": [5.55, 7.2, 3.31], "Al13": [10.15, 10.46, 10.35], "Al14": [8.52, 5.2, 7.94], "Al15": [10.39, 1.71, 5.35], "Al16": [9.75, 10.48, 2.83], "Al17": [2.32, 9.44, 0.17], "Al18": [3.51, 9.02, 5.2], "Al19": [0.51, 7.87, 9.12], "Al20": [1.7, 11.08, 6.83], "O21": [8.63, 7.05, 11.61], "O22": [9.28, 9.27, 5.56], "O23": [7.06, 4.76, 7.01], "O24": [3.32, 0.02, 4.25], "O25": [10.43, 8.75, 7.73], "O26": [4.67, 5.93, 2.3], "O27": [8.99, 6.41, 6.73], "O28": [6.18, 1.02, -0.25], "O29": [7.41, 1.8, 1.68], "O30": [6.36, 7.21, 7.3], "O31": [5.49, 0.22, 2.3], "O32": [6.04, 6.27, 0.26], "O33": [1.94, 3.55, 8.69], "O34": [9.99, 4.17, 8.03], "O35": [9.24, 3.93, 2.27], "O36": [2.39, 9.46, 6.8], "O37": [4.09, 9.04, 0.71], "O38": [6.7, 1.2, 4.71], "O39": [6.93, 7.88, 4.49], "O40": [4.21, 8.38, 3.57], "O41": [0.64, 4.02, 0.69], "O42": [9.15, 10.62, 1.08], "O43": [0.5, 9.16, -0.08], "O44": [4.7, 9.33, 8.39], "O45": [0.96, 0.86, 5.25], "O46": [6.14, 3.69, 0.49], "O47": [4.06, 6.75, 8.67], "O48": [0.84, 3.34, 3.15], "O49": [7.54, 2.78, 8.6], "O50": [1.65, 8.02, 4.74], "O51": [10.92, 3.38, 5.59], "O52": [9.26, 1.2, 6.61], "O53": [9.32, 6.59, 4.29], "O54": [0.67, 1.4, 7.9], "O55": [0.88, 6.72, 7.64], "O56": [3.35, 5.02, 0.09], "O57": [2.49, 0.24, 9.57], "O58": [-0.05, 6.53, 10.08], "O59": [3.41, 3.38, 2.35], "O60": [6.54, 8.3, 1.95], "O61": [11.32, 0.77, 2.28], "O62": [11.07, 1.51, 10.19], "O63": [7.11, 5.95, 2.95], "O64": [2.27, 8.2, 9.41], "O65": [4.89, 4.11, 8.3], "O66": [5.38, 5.88, 4.95], "O67": [2.07, 9.42, 2.02], "O68": [2.35, 6.92, 1.37], "O69": [2.64, 5.55, 3.83], "O70": [3.66, 2.33, 10.12], "O71": [8.97, 2.99, 10.47], "O72": [9.2, 0.17, 8.93], "O73": [9.46, 1.5, 3.8], "O74": [3.62, 7.45, 6.23], "O75": [7.02, 8.71, 9.83], "O76": [3.27, 2.56, 4.76], "O77": [5.43, 3.31, 5.74], "O78": [3.28, 1.29, 7.22], "O79": [8.42, 4.11, 4.71], "O80": [0.2, 5.95, 2.46], "O81": [8.19, 5.76, 9.53], "O82": [10.3, 8.76, 2.85], "O83": [5.84, 3.52, 2.98], "O84": [8.05, 9.89, 3.18], "O85": [5.15, 9.82, 5.7], "O86": [5.7, 1.45, 7.48], "O87": [7.44, 9.72, 7.21], "O88": [2.92, 5.02, 6.4], "O89": [0.59, 5.84, 5.43], "O90": [3.26, 0.96, 1.84], "Zr91": [4.24, 4.26, 4.19], "Zr92": [4.08, 6.97, 0.2], "Zr93": [8.42, 7.77, 2.87], "Zr94": [4.92, 5.83, 7.11], "Zr95": [7.63, 2.58, 3.56], "Zr96": [2.12, 1.52, 3.42], "Zr97": [1.18, 7.86, 2.78], "Zr98": [10.49, 2.47, 1.46], "Zr99": [7.51, 5.91, 5.24], "Zr100": [4.69, 1.32, 5.65], "Zr101": [6.97, 10.15, 1.22], "Zr102": [7.13, 9.82, 5.18], "Zr103": [10.48, 7.59, 5.98], "Zr104": [9.57, 2.16, 8.51], "Zr105": [4.47, 0.68, 8.89], "Zr106": [0.96, 4.65, 7.22], "Zr107": [4.93, 2.12, 1.46], "Zr108": [10.36, 4.63, 3.93], "Zr109": [2.13, 4.92, 1.82], "Zr110": [9.77, 5.38, 10.95], "Na111": [2.46, 5.59, 8.63]}}, "gap_in_hse06_ev": 5.45, "gap_in_r2scan_ev": 4.21, "levels": [{"charges": "+1/0", "above_valence_edge_in_hse06_ev": 4.4, "below_conduction_edge_in_hse06_ev": 1.04, "above_valence_edge_in_r2scan_ev": 3.51, "notes_on_hse06": ["Here a carrier lies mainly on the film's atoms beyond the defect's first neighbours at charge 0, in a trap that the film has anyway or that the defect made."]}], "states_in_hse06": [{"charge": "+1", "unpaired_electrons": 0, "lowest_of_the_charges_tried_at_fermi_levels": "below 4.40 eV", "formation_energy_in_r2scan_ev": -3.9, "correction_included_in_hse06_ev": 0.2, "bonds_of_the_added_Na": "O at 2.19, O at 2.20, O at 2.26, O at 2.29 Å", "other_minima": [{"uncorrected_energy_over_this_in_hse06_ev": 0.08, "unpaired_electrons": 0}], "unpaired_electrons_tried_in_either_method": [0], "starts": {"HSE06": 2, "r²SCAN": 9}, "largest_force_ev_per_angstrom": 0.016, "relaxed_positions_of_atoms_that_moved_over_0.15_angstrom": {"Al1": [3.68, 3.93, 9.47], "Al4": [2.18, 6.34, 5.49], "Al6": [2.91, 8.03, 7.82], "Al15": [10.36, 1.56, 5.27], "Al17": [2.34, 9.56, 0.26], "Al18": [3.68, 9.02, 5.26], "Al19": [0.5, 8.12, 9.14], "Al20": [1.68, 10.93, 6.82], "O25": [10.46, 8.93, 7.7], "O26": [4.65, 5.81, 2.5], "O30": [6.3, 7.21, 7.63], "O32": [5.9, 6.32, 0.32], "O33": [2.15, 3.49, 8.59], "O34": [9.82, 4.22, 8.11], "O36": [2.58, 9.47, 6.75], "O41": [0.6, 4.15, 0.61], "O43": [0.52, 9.34, -0.07], "O47": [3.8, 6.63, 8.63], "O50": [1.42, 7.92, 4.81], "O51": [11.09, 3.16, 5.42], "O54": [0.79, 1.54, 7.77], "O55": [1.23, 7.26, 7.53], "O58": [-0.16, 6.7, 9.93], "O64": [2.28, 8.27, 9.54], "O76": [3.12, 2.63, 4.82], "O78": [3.17, 1.43, 7.04], "O88": [3.07, 4.87, 6.25], "O89": [0.5, 5.73, 5.66], "Zr92": [3.94, 7.03, 0.12], "Zr104": [9.48, 2.31, 8.45], "Zr106": [2.0, 3.16, 6.51], "Na111": [0.93, 5.3, 8.62]}}, {"charge": "0", "unpaired_electrons": 1, "carriers": "some trapped elsewhere in the film", "lowest_of_the_charges_tried_at_fermi_levels": "above 4.40 eV", "formation_energy_in_r2scan_ev": -0.39, "bonds_of_the_added_Na": "O at 2.17, O at 2.19, O at 2.28, O at 2.34, O at 2.77 Å", "atoms_with_most_spin": [{"atom": "Zr100", "spin": 0.27, "from_the_added_atom_angstrom": 6.4, "bonds": "O at 2.11, O at 2.13, O at 2.13, O at 2.19, O at 2.23, O at 2.24, O at 2.28 Å"}, {"atom": "Zr107", "spin": 0.19, "from_the_added_atom_angstrom": 6.0, "bonds": "O at 2.09, O at 2.14, O at 2.16, O at 2.23, O at 2.27, O at 2.28, O at 2.37, O at 2.49 Å"}], "other_minima": [{"uncorrected_energy_over_this_in_hse06_ev": 0.32, "unpaired_electrons": 1}], "unpaired_electrons_tried_in_either_method": [1], "starts": {"HSE06": 2, "r²SCAN": 25}, "largest_force_ev_per_angstrom": 0.027, "relaxed_positions_of_atoms_that_moved_over_0.15_angstrom": {"Al1": [3.72, 3.9, 9.51], "Al4": [2.2, 6.32, 5.48], "Al6": [2.93, 8.03, 7.83], "Al8": [7.23, 7.13, 10.52], "Al15": [10.35, 1.56, 5.27], "Al18": [3.66, 9.01, 5.25], "Al19": [0.51, 8.12, 9.14], "O25": [10.45, 8.92, 7.71], "O26": [4.64, 5.83, 2.46], "O30": [6.3, 7.21, 7.52], "O33": [2.17, 3.48, 8.62], "O34": [9.83, 4.23, 8.17], "O36": [2.57, 9.47, 6.76], "O41": [0.58, 4.15, 0.62], "O43": [0.53, 9.34, -0.08], "O47": [3.84, 6.64, 8.64], "O50": [1.44, 7.92, 4.82], "O51": [11.05, 3.17, 5.45], "O54": [0.79, 1.55, 7.8], "O55": [1.23, 7.26, 7.55], "O58": [-0.16, 6.71, 9.94], "O64": [2.28, 8.24, 9.55], "O76": [3.01, 2.67, 4.87], "O78": [3.16, 1.45, 7.04], "O88": [3.05, 4.89, 6.3], "O89": [0.5, 5.74, 5.64], "Zr100": [4.74, 1.31, 5.45], "Zr104": [9.49, 2.31, 8.47], "Zr106": [1.96, 3.18, 6.55], "Na111": [0.99, 5.31, 8.72]}}]}